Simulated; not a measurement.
{"material": "P6₃/mmc Nb₄AlC₃(0001) on C2/m NbSb₂(10-1)", "family": "joints between two conductors", "design": {"substrate": "NbSb2", "film": "Nb4AlC3", "fit": 1}, "method": "One abrupt interface between two stoichiometric slabs in vacuum, at 0 K, with the film strained to the substrate. Indices are on the axes of each space group's standard setting. Each crystal was relaxed beforehand in r²SCAN+rVV10 in VASP. The learned potential PET-MAD ranked its faces and endings, and with D3 chose the arrangement, and but for magnetic metals and some other magnets set the film's thinning and inner displacements and each slab's far face, which DFT holds as they are. r²SCAN+rVV10 in our DFT code (PAW, 480 eV, dipole correction) relaxed up to 6 Å on each side of the interface, and the same atoms of each slab alone, for up to three pairs of endings. The values are those of the pair with the highest work of separation less the cost of its two cuts, which is the potential's less what the bare slabs gain in DFT.", "check_against_measurements": {"summary": "The works were compared with published values for 30 pairs. The 6 pairs of solid elements, whose values rest on estimated surface energies, were 0.27 J/m² off (root mean square), but the 24 of a metal on a carbide, nitride or boride, mostly measured as liquid drops and then raised by 28% (the median by which the solid metals' calculated surface energies exceed their liquids' measured surface tensions), were 1.3 J/m² too high on average, and their differences hardly beat predicting none (1.15 against 1.26 J/m²). The work functions of 41 faces, nearly all of elements, were 0.31 eV off, and 0.11 eV too low on average. Works between other compounds, and the distance, are unchecked. About a fifth of the library was added after this comparison: most of its magnets, ordered alloys and semimetals, every crystal of over 24 atoms, and those with Pr, Nd or a noble gas.", "properties": {"work of separation": {"bar": "missed, with an error in a change of 1.18 J/m², against a bar of 0.45 and 1.44 for predicting no change", "least_change_taken_as_resolved": "1.45 J/m²"}, "contact potential": {"bar": "missed, with an error in a change of 0.41 eV, against a bar of 0.30 and 0.82 for predicting no change", "least_change_taken_as_resolved": "0.45 eV"}}}, "warnings": ["Nothing tests how far the two crystals would react in time, or whether this interface could be grown. Other faces, endings or oxygen contents can give very different values."], "caution": "Some of these results are doubtful; see the notes after them.", "substrate": {"formula": "NbSb2", "space_group": "C2/m", "lattice_lengths_A": [10.262, 3.658, 8.371], "face": "(10-1)", "cells_in_the_ending": 1, "outer_planes_before_relaxing": "Sb, Sb at 0.7 Å, Nb at 1.3 Å, Nb at 1.9 Å", "on_the_relaxed_bare_face": "each element's outermost atom lies at a depth of 0.0 Å for Sb and 1.3 Å for Nb", "bare_work_function_eV": 4.87}, "film": {"formula": "Nb4AlC3", "space_group": "P6_3/mmc", "lattice_lengths_A": [3.135, 3.135, 24.262], "face": "(0001)", "cells_in_the_ending": 1, "outer_planes_before_relaxing": "Nb, C at 1.2 Å, Nb at 2.5 Å", "on_the_relaxed_bare_face": "each element's outermost atom lies at a depth of 0.0 Å for Nb, 1.1 Å for C and 9.7 Å for Al", "note": "The lattice lengths are the unstrained crystal's, and the bare levels the strained film's.", "bare_work_function_eV": 4.6}, "fit": "12 cells of Nb₄AlC₃(0001) on 3 of NbSb₂(10-1), with [1-210] along [101], in 103.7 Å² and 150 atoms; the film is strained by +1.0% and +0.5% in the plane and −0.5% along its normal", "values": {"work_of_separation_J_per_m2": 2.53, "shortest_distance_across_A": 2.62, "contact_potential_eV": -0.27}, "standard_errors": {}, "definitions": {"work_of_separation_J_per_m2": "The energy to part the interface into two relaxed slabs, with the film still strained.", "shortest_distance_across_A": "The shortest distance between an atom of the substrate and one of the film.", "contact_potential_eV": "The film's work function less the substrate's, on the bare faces that join."}, "search": ["the learned potential PET-MAD, with D3's dispersion, relaxed 32 placings of 2 pairs of endings, and has a work of separation of 2.90 J/m² for this one", "NbSb₂ ends, before relaxing and in one cell of its face, in Sb, Sb at 0.7 Å, Nb at 1.3 Å, Nb at 1.9 Å", "Nb₄AlC₃ ends, before relaxing and in one cell of its face, in Nb, C at 1.2 Å, Nb at 2.5 Å"], "other_endings": ["in the same DFT with Nb₄AlC₃ ending in Al, Nb at 2.3 Å, which ranks 0.71 J/m² behind: contact potential −0.60 eV and work of separation 1.88 J/m², with a bare work function of 4.27 eV for Nb₄AlC₃ and Al–Sb nearest across (its joined cell's furthest atom, of Sb, moved 0.51 Å)"], "bonding": "shortest distance across 2.62 Å (Nb–Sb, the film's atom first); contacts within 1.17 times their covalent radii and 0.7 Å of both atoms' shortest: Nb–Sb 14.5 per nm² at 2.62–3.21 Å, Nb–Nb 2.9 per nm² at 3.33–3.54 Å", "structure": {"cell_A": [[0.0, 9.449, 0.0], [-10.974, 0.0, 0.0], [0.0, 0.0, 35.84]], "symbols": "Sb Sb Nb Nb Sb Sb Sb Sb Nb Nb Sb Sb Sb Sb Nb Nb Sb Sb Sb Sb Nb Nb Sb Sb Sb Sb Nb Nb Sb Sb Sb Sb Nb Nb Sb Sb Sb Sb Nb Nb Sb Sb Sb Sb Nb Nb Sb Sb Sb Sb Nb Nb Sb Sb Al Nb C Nb C Nb C Nb Al Nb C Nb C Nb C Nb Al Nb C Nb C Nb C Nb Al Nb C Nb C Nb C Nb Al Nb C Nb C Nb C Nb Al Nb C Nb C Nb C Nb Al Nb C Nb C Nb C Nb Al Nb C Nb C Nb C Nb Al Nb C Nb C Nb C Nb Al Nb C Nb C Nb C Nb Al Nb C Nb C Nb C Nb Al Nb C Nb C Nb C Nb", "substrate_atoms": 54, "positions_from_the_learned_potential_A": [[-5.48, 2.59, 6.58], [-5.48, 6.4, 7.07], [-7.32, 4.45, 8.0], [-3.66, 1.43, 8.53], [-5.48, 8.64, 8.86], [-5.49, 3.19, 9.84], [-7.32, 5.9, 10.46], [-7.31, 0.34, 11.17], [-5.49, 7.7, 11.75], [-5.5, 4.66, 12.41], [-7.31, 2.53, 12.93], [-7.31, 6.45, 13.74], [-5.48, 9.02, 14.3], [-5.53, 3.68, 15.18], [-7.31, 1.45, 15.52], [-3.41, 7.93, 16.46], [-5.44, 5.97, 17.13], [-5.43, 0.37, 17.33], [-1.83, 2.59, 6.58], [-1.82, 6.4, 7.07], [-3.66, 4.45, 8.0], [-10.97, 1.43, 8.53], [-1.82, 8.64, 8.86], [-1.83, 3.19, 9.84], [-3.66, 5.9, 10.46], [-3.66, 0.34, 11.17], [-1.83, 7.7, 11.75], [-1.83, 4.65, 12.36], [-3.7, 2.55, 12.85], [-3.64, 6.46, 13.74], [-1.82, 9.13, 14.34], [-1.83, 3.59, 14.99], [-3.77, 1.51, 15.44], [-0.23, 7.91, 16.48], [-1.84, 5.56, 16.98], [-1.85, 1.18, 17.33], [-9.14, 2.59, 6.58], [-9.14, 6.4, 7.07], [-0.0, 4.45, 8.0], [-7.31, 1.43, 8.53], [-9.14, 8.64, 8.86], [-9.14, 3.19, 9.84], [-0.0, 5.9, 10.46], [-10.97, 0.34, 11.17], [-9.14, 7.7, 11.75], [-9.13, 4.65, 12.41], [-10.93, 2.54, 12.85], [-0.02, 6.46, 13.74], [-9.15, 9.03, 14.3], [-9.1, 3.67, 15.18], [-10.87, 1.52, 15.45], [-7.31, 7.91, 16.33], [-9.16, 5.96, 17.12], [-9.19, 0.38, 17.33], [-3.57, 3.25, 29.26], [-4.5, 4.83, 27.07], [-5.42, 3.25, 25.9], [-3.59, 3.25, 24.61], [-4.51, 4.84, 23.27], [-5.38, 3.26, 21.94], [-3.54, 3.27, 20.64], [-4.5, 4.83, 19.49], [-9.06, 3.25, 29.26], [-9.99, 4.83, 27.07], [-10.9, 3.25, 25.9], [-9.07, 3.25, 24.61], [-9.97, 4.81, 23.29], [-10.91, 3.26, 21.97], [-9.04, 3.25, 20.61], [-10.0, 4.83, 19.52], [-0.83, 1.68, 29.26], [-1.76, 3.25, 27.07], [-2.67, 1.68, 25.9], [-0.84, 1.68, 24.61], [-1.76, 3.25, 23.27], [-2.69, 1.68, 21.97], [-0.9, 1.68, 20.68], [-1.75, 3.28, 19.49], [-3.57, 0.1, 29.26], [-4.5, 1.68, 27.07], [-5.42, 0.1, 25.9], [-3.59, 0.1, 24.61], [-4.52, 1.67, 23.27], [-5.45, 0.1, 21.93], [-3.63, 0.08, 20.63], [-4.46, 1.71, 19.51], [-6.31, 1.68, 29.26], [-7.24, 3.25, 27.07], [-8.16, 1.68, 25.9], [-6.33, 1.68, 24.61], [-7.23, 3.25, 23.26], [-8.16, 1.67, 21.94], [-6.33, 1.71, 20.61], [-7.24, 3.25, 19.46], [-9.06, 0.1, 29.26], [-9.99, 1.68, 27.07], [-10.9, 0.1, 25.9], [-9.07, 0.1, 24.61], [-9.98, 1.69, 23.28], [-10.89, 0.11, 21.98], [-9.11, 0.11, 20.66], [-10.06, 1.7, 19.55], [-0.83, 7.98, 29.26], [-1.76, 0.1, 27.07], [-2.67, 7.98, 25.9], [-0.84, 7.98, 24.61], [-1.77, 0.1, 23.29], [-2.71, 7.95, 22.0], [-0.77, 7.94, 20.74], [-1.77, 9.43, 19.65], [-3.57, 6.4, 29.26], [-4.5, 7.98, 27.07], [-5.42, 6.4, 25.9], [-3.59, 6.4, 24.61], [-4.52, 7.97, 23.27], [-5.44, 6.41, 21.92], [-3.61, 6.41, 20.61], [-4.54, 7.96, 19.4], [-6.31, 7.98, 29.26], [-7.24, 0.1, 27.07], [-8.16, 7.98, 25.9], [-6.33, 7.98, 24.61], [-7.26, 0.1, 23.27], [-8.17, 7.97, 21.92], [-6.36, 7.97, 20.58], [-7.29, 0.12, 19.48], [-9.06, 6.4, 29.26], [-9.99, 7.98, 27.07], [-10.9, 6.4, 25.9], [-9.07, 6.4, 24.61], [-9.98, 7.97, 23.28], [-10.89, 6.37, 21.96], [-9.08, 6.39, 20.63], [-9.99, 7.97, 19.43], [-0.83, 4.83, 29.26], [-1.76, 6.4, 27.07], [-2.67, 4.83, 25.9], [-0.84, 4.83, 24.61], [-1.75, 6.39, 23.29], [-2.68, 4.84, 21.95], [-0.86, 4.84, 20.65], [-1.76, 6.47, 19.53], [-6.31, 4.83, 29.26], [-7.24, 6.4, 27.07], [-8.16, 4.83, 25.9], [-6.33, 4.83, 24.61], [-7.25, 6.4, 23.27], [-8.15, 4.83, 21.95], [-6.34, 4.81, 20.59], [-7.27, 6.41, 19.41]], "relaxed_positions_A": [[-5.48, 2.59, 6.58], [-5.48, 6.4, 7.07], [-7.32, 4.45, 8.0], [-3.66, 1.43, 8.53], [-5.48, 8.64, 8.86], [-5.49, 3.19, 9.84], [-7.32, 5.9, 10.46], [-7.31, 0.34, 11.17], [-5.49, 7.7, 11.75], [-5.5, 4.66, 12.42], [-7.31, 2.54, 12.97], [-7.31, 6.5, 13.74], [-5.47, 9.07, 14.32], [-5.55, 3.73, 15.27], [-7.31, 1.44, 15.58], [-3.46, 7.96, 16.42], [-5.42, 6.01, 17.22], [-5.41, 0.37, 17.41], [-1.83, 2.59, 6.58], [-1.82, 6.4, 7.07], [-3.66, 4.45, 8.0], [-10.97, 1.43, 8.53], [-1.82, 8.64, 8.86], [-1.83, 3.19, 9.84], [-3.66, 5.9, 10.46], [-3.66, 0.34, 11.17], [-1.83, 7.7, 11.75], [-1.83, 4.66, 12.38], [-3.7, 2.56, 12.9], [-3.64, 6.5, 13.74], [-1.82, 9.15, 14.34], [-1.82, 3.64, 15.06], [-3.76, 1.55, 15.49], [-0.19, 7.96, 16.44], [-1.83, 5.66, 17.03], [-1.84, 0.99, 17.32], [-9.14, 2.59, 6.58], [-9.14, 6.4, 7.07], [-0.0, 4.45, 8.0], [-7.31, 1.43, 8.53], [-9.14, 8.64, 8.86], [-9.14, 3.19, 9.84], [-0.0, 5.9, 10.46], [-10.97, 0.34, 11.17], [-9.14, 7.7, 11.75], [-9.13, 4.66, 12.43], [-10.94, 2.56, 12.89], [-0.01, 6.5, 13.74], [-9.16, 9.07, 14.32], [-9.08, 3.72, 15.26], [-10.87, 1.55, 15.49], [-7.32, 7.94, 16.36], [-9.19, 5.99, 17.23], [-9.2, 0.38, 17.41], [-3.59, 3.25, 29.38], [-4.52, 4.82, 27.18], [-5.43, 3.25, 26.02], [-3.61, 3.25, 24.72], [-4.53, 4.83, 23.4], [-5.43, 3.25, 22.05], [-3.58, 3.27, 20.77], [-4.54, 4.84, 19.62], [-9.07, 3.25, 29.38], [-10.01, 4.82, 27.18], [-10.92, 3.25, 26.02], [-9.09, 3.25, 24.72], [-10.01, 4.82, 23.41], [-10.93, 3.25, 22.08], [-9.08, 3.25, 20.73], [-10.01, 4.82, 19.64], [-0.84, 1.67, 29.38], [-1.78, 3.25, 27.18], [-2.69, 1.67, 26.02], [-0.86, 1.67, 24.72], [-1.78, 3.25, 23.4], [-2.7, 1.68, 22.08], [-0.9, 1.67, 20.79], [-1.8, 3.24, 19.61], [-3.59, 0.1, 29.38], [-4.52, 1.67, 27.18], [-5.43, 0.1, 26.02], [-3.61, 0.1, 24.72], [-4.54, 1.67, 23.4], [-5.45, 0.1, 22.06], [-3.65, 0.09, 20.77], [-4.51, 1.69, 19.66], [-6.33, 1.67, 29.38], [-7.26, 3.25, 27.18], [-8.18, 1.67, 26.02], [-6.35, 1.67, 24.72], [-7.26, 3.25, 23.4], [-8.19, 1.69, 22.06], [-6.36, 1.7, 20.75], [-7.27, 3.24, 19.6], [-9.07, 0.1, 29.38], [-10.01, 1.67, 27.18], [-10.92, 0.1, 26.02], [-9.09, 0.1, 24.72], [-10.01, 1.68, 23.41], [-10.93, 0.1, 22.08], [-9.13, 0.1, 20.79], [-10.05, 1.69, 19.67], [-0.84, 7.97, 29.38], [-1.78, 0.1, 27.18], [-2.69, 7.97, 26.02], [-0.86, 7.97, 24.72], [-1.79, 0.09, 23.42], [-2.73, 7.97, 22.08], [-0.81, 7.94, 20.82], [-1.79, 9.46, 19.74], [-3.59, 6.4, 29.38], [-4.52, 7.97, 27.18], [-5.43, 6.4, 26.02], [-3.61, 6.4, 24.72], [-4.54, 7.97, 23.4], [-5.45, 6.39, 22.04], [-3.63, 6.4, 20.74], [-4.57, 7.98, 19.57], [-6.33, 7.97, 29.38], [-7.26, 0.1, 27.18], [-8.18, 7.97, 26.02], [-6.35, 7.97, 24.72], [-7.28, 0.1, 23.4], [-8.19, 7.96, 22.04], [-6.38, 7.96, 20.74], [-7.29, 0.11, 19.61], [-9.07, 6.4, 29.38], [-10.01, 7.97, 27.18], [-10.92, 6.4, 26.02], [-9.09, 6.4, 24.72], [-10.0, 7.97, 23.4], [-10.93, 6.39, 22.06], [-9.11, 6.4, 20.77], [-10.0, 7.97, 19.57], [-0.84, 4.82, 29.38], [-1.78, 6.4, 27.18], [-2.69, 4.82, 26.02], [-0.86, 4.82, 24.72], [-1.78, 6.4, 23.41], [-2.69, 4.82, 22.06], [-0.89, 4.83, 20.74], [-1.78, 6.44, 19.63], [-6.33, 4.82, 29.38], [-7.26, 6.4, 27.18], [-8.18, 4.82, 26.02], [-6.35, 4.82, 24.72], [-7.27, 6.4, 23.39], [-8.18, 4.81, 22.04], [-6.36, 4.81, 20.73], [-7.28, 6.39, 19.54]], "largest_force_eV_per_A": 0.052}, "notes_on_the_results": {"warnings": ["NbSb₂ has few states at its Fermi level, which its faces, strain or doping can therefore move, and it's calculated without spin–orbit coupling."]}, "run_times": ["structure search with the learned potential PET-MAD and D3 (150 atoms): 167 s on 16 vCPUs (AMD EPYC).", "r²SCAN+rVV10 relaxation of a slab in our DFT code, 6 runs (54 to 150 atoms): 43 to 1,181 s each on 16 vCPUs (AMD EPYC).", "r²SCAN+rVV10 single point of a slab in our DFT code, 2 runs (150 atoms): 330 to 349 s each on 60 vCPUs (AMD EPYC, Intel Xeon).", "r²SCAN+rVV10 single point of a slab in our DFT code, 3 runs (54 to 96 atoms): 71 to 156 s each on 16 vCPUs (AMD EPYC, Intel Xeon)."]}